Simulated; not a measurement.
{"formula": "ScPd2Ag", "space_group": "P4/mmm", "property": "electric field gradients and quadrupole couplings", "method": {"name": "r²SCAN", "program": "our DFT code", "known_error": "In our tests on 74 crystals, 83 quadrupole couplings of various elements lay typically 10% from the measured ones, and within 25% four times in five, though small ones can be far off."}, "notes": ["The gradients are for atoms at rest. Vzz is the tensor's principal value of largest size. A coupling is the size of eQVzz/h, for the isotope's tabulated quadrupole moment Q (Stone, IAEA, INDC(NDS)-0833, 2021).", "The gradient at Pd is what is left of large parts that cancel. In our repeats of gradients over 0.3 × 10²¹ V/m² that passed our other checks, our DFT code's and VASP's sizes differed by over a quarter at 3 of 36 sites of Pd and 12 of 55 of Pt."], "caution": "Some of these results are doubtful; see the notes after them.", "structure": {"cell": {"a": 4.134, "c": 3.801}, "sites": [["Sc", "1a", 0, 0, 0], ["Pd", "2e", 0, 0.5, 0.5], ["Ag", "1c", 0.5, 0.5, 0]], "relaxed_in": "r²SCAN", "starting_structure": "a calculated one from the Alexandria database"}, "values": {"sites": {"Sc": {"Vzz_1e21_V_per_m2": -0.31, "asymmetry": 0.0, "Vzz_axis": "along c", "isotope": "45Sc", "quadrupole_coupling_size_MHz": 1.63, "highest_NQR_line_MHz": 0.348}, "Pd": {"Vzz_1e21_V_per_m2": -8.93, "asymmetry": 0.06, "isotope": "105Pd", "quadrupole_coupling_size_MHz": 142, "highest_NQR_line_MHz": 42.7}, "Ag": {"Vzz_1e21_V_per_m2": -5.42, "asymmetry": 0.0}}}, "ground_state": {"method": "r²SCAN", "program": "our DFT code", "energy_above_hull_meV_per_atom": 11, "magnetic_order": "none"}, "notes_on_the_results": {"notes": ["At Sc, a coarser mesh of k-points changes the gradient by 5%.", "At Pd and Ag, a coarser mesh of k-points may change the gradient by up to a quarter, or by 0.04 × 10²¹ V/m² where it is small."]}, "run_times": {"this_property": ["Our DFT code, r²SCAN single point with electric field gradients (4 atoms, 15,162 k-points): 15 s on 16 vCPUs (AMD EPYC).", "Our DFT code, r²SCAN single point with electric field gradients (4 atoms, 5,880 k-points): 23 s on 4 vCPUs (AMD EPYC).", "Together these used 5.5 vCPU-minutes."]}}